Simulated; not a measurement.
{"title": "Br* + H* → HBr(g), at neighbouring atoms of two dimers in one row (Ge–Br and Sn–H) on otherwise H-covered Ge(001)-2×1", "sort": "recombinative desorption", "process": "epitaxy on Ge from the vapour, or its doping, pretreatment or contamination", "equation": "Br* + H* → HBr(g)", "surface": "H-covered Ge(001)-2×1: rows of dimers, eight to a cell. Each dangling bond bears H, except at the reacting site. The site is neighbouring atoms of two dimers in one row (Ge and Sn), of which the first bears Br and the second H. In the equation, * marks a group on the surface.", "series": [{"series": "recombinative desorption, as the reaction changes (crystal: Ge; face: (001)-2×1; cover of the other sites: H; site: neighbouring atoms of two dimers in one row; site's atoms: Ge and Sn)", "what_changes": "the reaction", "here": "Br* + H* → HBr(g), at neighbouring atoms of two dimers in one row (Ge–Br and Sn–H)"}, {"series": "recombinative desorption, as the site's atoms change (reaction: Br* + H* → HBr(g); crystal: Ge; face: (001)-2×1; cover of the other sites: H; site: neighbouring atoms of two dimers in one row)", "what_changes": "the site's atoms", "here": "at neighbouring atoms of two dimers in one row (Ge–Br and Sn–H)"}, {"series": "recombinative desorption, as the site changes (reaction: Br* + H* → HBr(g); crystal: Ge; face: (001)-2×1; cover of the other sites: H; site's atoms: Ge and Sn)", "what_changes": "the site", "here": "at neighbouring atoms of two dimers in one row (Ge–Br and Sn–H)"}, {"series": "recombinative desorption, as the cover of the other sites changes (reaction: Br* + H* → HBr(g); crystal: Ge; face: (001)-2×1; at neighbouring atoms of two dimers in one row (Ge–Br and Sn–H))", "what_changes": "the cover of the other sites", "here": "H"}], "method": {"slab": "The slab has 7 atomic layers, and was built at the bulk's r²SCAN+rVV10 lattice constants. Its lowest two layers are held, as is the underside's ending of H. The top's reconstruction and cover were chosen, and weren't tested against others. For this record DFT relaxed all but the 64 held atoms of the slab's 160 (SnGe₁₁₁H₄₇Br), in a periodic cell of 16.00 by 16.00 Å at 90° (2.56 nm²) that is 25 Å high.", "dft": "Plane-wave PAW DFT in our DFT code, with a cutoff of 510 eV (around which the plane waves fade out), the single k-point (0.25, 0.25), Gaussian smearing of 0.02 eV and a dipole correction. Each gas is one molecule in a box, at the same cutoff. Structures were converged on r²SCAN+rVV10's own forces, to 0.03 eV/Å unless a doubt says otherwise, by our optimiser, in which a learned potential only chooses the next point. Each energy is then a single point with a search for lower electronic states, magnetic ones included. The values in HSE06-D3(BJ), rev-vdW-DF2 and RPBE are such single points on r²SCAN+rVV10's structures, and not those methods' own minima or saddles. RPBE has no dispersion term, so can put a state that dispersion binds, as it does a large adsorbed molecule, far too high.", "search": "Paths were searched with the potential PET-MAD (PET-MAD-S 1.6, learned from r²SCAN without spin), with D3(BJ) added. From 1 choice of reacting atoms it relaxed 95 poses with the bonds half made, tried to climb from 1 of them to saddles, and drove the bonds from 10 other starts, and found 11 paths, repeats included. One of the lowest paths was then tried in DFT. Each saddle has a negative curvature in DFT, and was followed down on both sides. A lower path, or another reaction altogether, may exist.", "clusters": "A value “on a cluster” is the slab's in HSE06-D3(BJ), plus the named method's less HSE06-D3(BJ)'s on H15BrGe8Sn, which is cut from each structure around the reacting atoms, with H on its 12 cut bonds. A gas is its own cluster. Those runs are our DFT code's, all-electron and scalar-relativistic, with the functionals in x2c-TZVPPall with added diffuse functions, and with no counterpoise correction. Whatever the cluster leaves out, such as most of a molecule's binding by dispersion, stays the hybrid's. As a test of the cut, the change from r²SCAN+rVV10 to HSE06-D3(BJ) in the barrier differs by 0.00 eV between cluster and slab, or 0% of that value.", "zero_point_terms": "They are harmonic, from the vibrations of 11 atoms at and around the reacting bonds, with all the others held. Each is for r²SCAN+rVV10's own states, and needn't suit a method whose value is between others."}, "known_errors": ["This sort of step missed our check against measurements. Against 6 measured barriers to the desorption of H₂ from Si, Ge and diamond, and of HCl and HBr from Ge, with zero-point terms added and the lowest of our mechanisms for each, r²SCAN+rVV10 was off by 0.33 eV on average (15% of their mean size), and too high in 4. On the same structures the error was 0.34 eV (15%) in HSE06-D3(BJ), 0.43 eV (19%) in rev-vdW-DF2, 0.49 eV (21%) in RPBE. Of 8 differences over 0.3 eV between those cases, r²SCAN+rVV10 had the right sign in 8, and was off by 0.63 eV (39%) on average. Most of the references rest on desorption peaks with an assumed prefactor, and are uncertain by about 15%. The largest misses, on diamond, are each for one mechanism. ", "In 94 random steps of this kind, a second search with two to four times the tries found a path more than 0.1 eV lower, or one with no barrier, in 6, where barriers averaged 1.0 eV. Six slower ones hadn't ended, and neither search can find a mechanism that wasn't among its routes.", "On our structures, mostly of non-metals, VASP's single points repeated 133 of r²SCAN+rVV10's barriers to 0.008 eV on average (1% of their mean size), and 159 reaction energies to 0.012 eV (1%). A finer k-mesh moved such values by under 0.01 eV on average (under 1%), and by 0.17 eV at most.", "Energies are electronic ones, extrapolated to no smearing, with no zero-point, thermal or entropy terms and no spin–orbit coupling. They hold for this slab and coverage, and the slab's size wasn't varied for this case."], "doubts": ["Some of these results are doubtful; see the notes after them."], "reacting_bonds": {"site_and_mechanism": "the two groups join and leave", "bonds_to_form": ["Br160–H159"], "bonds_to_break": ["Sn15–H159"], "bonds_free_to_break_or_stay": ["Ge11–Br160"]}, "outcome": "One saddle was found on the path. The path's largest rise is from the surface before the step to the products apart.", "values": [{"quantity": "barrier", "definition": "The energy of the saddle less that of the surface before the step.", "eV": {"r²SCAN+rVV10": 1.76, "HSE06-D3(BJ)": 1.76, "rev-vdW-DF2": 1.38, "RPBE": 1.4, "ωB97M-V on a cluster": 1.84}, "agreement": "The slab's 3 methods with dispersion span 0.38 eV, or 22% of r²SCAN+rVV10's value.", "zero_point_term_to_add_eV": {"r²SCAN+rVV10": -0.02}}, {"quantity": "reverse barrier", "definition": "The energy of the saddle less that of the path's end.", "eV": {"r²SCAN+rVV10": 0.0, "HSE06-D3(BJ)": 0.01, "rev-vdW-DF2": 0.02, "RPBE": 0.0, "ωB97M-V on a cluster": 0.01}, "agreement": "The slab's 3 methods with dispersion span 0.02 eV.", "zero_point_term_to_add_eV": {"r²SCAN+rVV10": -0.01}}, {"quantity": "largest rise", "definition": "Each method's own largest rise from one state to a later one, between the reactants and the products, among the states that it calculated. In r²SCAN+rVV10 it's from the surface before the step to the products apart.", "eV": {"r²SCAN+rVV10": 2.12, "HSE06-D3(BJ)": 2.18, "rev-vdW-DF2": 1.7, "RPBE": 1.4, "ωB97M-V on a cluster": 2.26}, "agreement": "The slab's 3 methods with dispersion span 0.48 eV, or 23% of r²SCAN+rVV10's value.", "zero_point_term_to_add_eV": {"r²SCAN+rVV10": -0.05}}, {"quantity": "reaction energy", "definition": "The energy of the products apart less that of the surface before the step. It's negative where the step releases energy. The surface after is the lowest of 3 relaxed forms.", "eV": {"r²SCAN+rVV10": 2.12, "HSE06-D3(BJ)": 2.18, "rev-vdW-DF2": 1.7, "RPBE": 1.39, "ωB97M-V on a cluster": 2.26}, "agreement": "The slab's 3 methods with dispersion agree on the sign, and span 0.48 eV, or 23% of r²SCAN+rVV10's value. RPBE, without dispersion, has the same sign as r²SCAN+rVV10.", "zero_point_term_to_add_eV": {"r²SCAN+rVV10": -0.05}}, {"quantity": "reaction energy before anything leaves", "definition": "The energy of the path's end less that of the surface before the step.", "eV": {"r²SCAN+rVV10": 1.76, "HSE06-D3(BJ)": 1.75, "rev-vdW-DF2": 1.36, "RPBE": 1.4, "ωB97M-V on a cluster": 1.83}, "agreement": "The slab's 3 methods with dispersion agree on the sign, and span 0.40 eV, or 23% of r²SCAN+rVV10's value. RPBE, without dispersion, has the same sign as r²SCAN+rVV10.", "zero_point_term_to_add_eV": {"r²SCAN+rVV10": -0.01}}, {"quantity": "desorption energy of what leaves", "definition": "The energy of the products apart less that of the path's end. It includes the surface's relaxation afterwards, and no barrier to it was searched for.", "eV": {"r²SCAN+rVV10": 0.37, "HSE06-D3(BJ)": 0.43, "rev-vdW-DF2": 0.34, "RPBE": 0.0, "ωB97M-V on a cluster": 0.43}, "agreement": "The slab's 3 methods with dispersion agree on the sign, and span 0.09 eV, or 24% of r²SCAN+rVV10's value.", "zero_point_term_to_add_eV": {"r²SCAN+rVV10": -0.03}}], "rate_constants": {"about": "log₁₀ of rates in s⁻¹ over one saddle at one site, by harmonic transition-state theory. Each takes its method's energies, and r²SCAN+rVV10's quantum vibrations of the atoms that the zero-point terms cover, with those under 50 cm⁻¹ raised to that. The spread is that of the methods with dispersion. It isn't the whole error, since tunnelling, other paths, anharmonic motion and the other atoms' entropy are left out. None is given where a barrier is too low for the theory, or from a molecule that the method binds by under 3kT. They haven't been checked against measurements, and aren't rates of growth or etching.", "tables": [{"of": "From the surface before the step over the saddle. The products lie above this saddle, so the whole step can be far slower.", "rates": [{"celsius": 300, "log10_per_second": {"r²SCAN+rVV10": -1.4, "HSE06-D3(BJ)": -1.4, "rev-vdW-DF2": 1.9, "RPBE": 1.8, "ωB97M-V on a cluster": -2.1}, "spread_in_decades": 4.0}, {"celsius": 400, "log10_per_second": {"r²SCAN+rVV10": 0.9, "HSE06-D3(BJ)": 0.9, "rev-vdW-DF2": 3.8, "RPBE": 3.6, "ωB97M-V on a cluster": 0.3}, "spread_in_decades": 3.5}, {"celsius": 500, "log10_per_second": {"r²SCAN+rVV10": 2.6, "HSE06-D3(BJ)": 2.7, "rev-vdW-DF2": 5.1, "RPBE": 5.0, "ωB97M-V on a cluster": 2.1}, "spread_in_decades": 3.0}]}]}, "states": {"about": "All of these are r²SCAN+rVV10's, unless a key names another method. An atom's number is its place in the cell, and a bonded neighbour is any atom within about 1.3 times the sum of the covalent radii, which at a saddle can be a mere contact. Energies count from the surface before the step, with any arriving gas far away. An imaginary wavenumber is from DFT's curvature along a direction that the optimiser's model gave, so its size is a lower limit. Stiff vibrations are the harmonic ones above 1300 cm⁻¹, of the atoms around the reacting bonds alone. Bader's charges are left out where their basins were doubtful, and on a slab with covalent bonds between like atoms, where their signs can mislead. Löwdin's are on another scale, and are too positive by the electrons that their orbitals miss, as their mean shows. A slab's gap and edges are those of the whole thin slab at its k-points, surface states and underside included, so they aren't the material's own. Those points omit Γ, so they can overstate even the slab's gap, and serve only to compare states. Where a molecule has no bound empty level, its LUMO is a state of its box. The dipole is the whole cell's, and is positive where its positive end is on top.", "in_order": [{"state": "the surface before the step", "is": "a minimum", "energy_eV": 0.0, "lengths_Å": {"Br160–H159": 4.05, "Sn15–H159": 1.72, "Ge11–Br160": 2.35}, "stiff_vibrations_per_cm": [1868, 2055, 2062], "bonded_neighbours_Å": {"Ge11": "Br160 2.35, Ge23 2.43, Ge27 2.44, Ge12 2.51", "Sn15": "H159 1.72, Ge27 2.61, Ge31 2.62, Ge16 2.67", "H159": "Sn15 1.72", "Br160": "Ge11 2.35"}, "loewdin_charges_e": {"Ge11": 0.24, "Sn15": 0.35, "H159": -0.06, "Br160": -0.23, "mean of all atoms": 0.03}, "gap_eV": {"r²SCAN+rVV10": 1.78, "HSE06-D3(BJ)": 2.17}, "band_edges_from_the_vacuum_eV": {"r²SCAN+rVV10": {"highest_filled": -5.25, "lowest_empty": -3.48}, "HSE06-D3(BJ)": {"highest_filled": -5.43, "lowest_empty": -3.27}}, "dipole_e_Å": -0.01}, {"state": "the path's start", "is": "a minimum", "energy_eV": 0.0, "lengths_Å": {"Br160–H159": 4.04, "Sn15–H159": 1.72, "Ge11–Br160": 2.35}}, {"state": "the saddle", "is": "a saddle", "energy_eV": 1.76, "lengths_Å": {"Br160–H159": 1.43, "Sn15–H159": 4.16, "Ge11–Br160": 2.95}, "angles_deg": {"Sn15–H159–Br160": 93, "Ge11–Br160–H159": 89}, "imaginary_wavenumber_per_cm": 128, "stiff_vibrations_per_cm": [2016, 2043, 2560], "bonded_neighbours_Å": {"Ge11": "Ge23 2.42, Ge27 2.42, Ge12 2.51, Br160 2.95", "Sn15": "Ge27 2.71, Ge31 2.71, Ge16 2.77", "H159": "Br160 1.43", "Br160": "H159 1.43, Ge11 2.95"}, "loewdin_charges_e": {"Ge11": 0.18, "Sn15": 0.04, "H159": 0.22, "Br160": 0.03, "mean of all atoms": 0.03}, "gap_eV": {"r²SCAN+rVV10": 1.25, "HSE06-D3(BJ)": 1.6}, "dipole_e_Å": 0.33}, {"state": "the path's end", "is": "a minimum", "energy_eV": 1.76, "lengths_Å": {"Br160–H159": 1.43, "Sn15–H159": 4.64, "Ge11–Br160": 2.95}, "stiff_vibrations_per_cm": [2016, 2042, 2505], "bonded_neighbours_Å": {"Ge11": "Ge23 2.42, Ge27 2.42, Ge12 2.52, Br160 2.95", "Sn15": "Ge27 2.71, Ge31 2.71, Ge16 2.77", "H159": "Br160 1.43", "Br160": "H159 1.43, Ge11 2.95"}, "loewdin_charges_e": {"Ge11": 0.18, "Sn15": 0.05, "H159": 0.22, "Br160": 0.03, "mean of all atoms": 0.03}, "gap_eV": {"r²SCAN+rVV10": 1.25, "HSE06-D3(BJ)": 1.6}, "dipole_e_Å": 0.31}, {"state": "the surface after the step", "is": "a minimum", "stiff_vibrations_per_cm": [2020, 2049], "bonded_neighbours_Å": {"Ge11": "Ge27 2.40, Ge23 2.41, Ge12 2.51", "Sn15": "Ge31 2.71, Ge27 2.71, Ge16 2.77"}, "loewdin_charges_e": {"Ge11": 0.2, "Sn15": 0.08, "mean of all atoms": 0.03}, "gap_eV": {"r²SCAN+rVV10": 0.89, "HSE06-D3(BJ)": 1.24}, "band_edges_from_the_vacuum_eV": {"r²SCAN+rVV10": {"highest_filled": -5.06, "lowest_empty": -4.18}, "HSE06-D3(BJ)": {"highest_filled": -5.2, "lowest_empty": -3.97}}, "dipole_e_Å": 0.15}, {"state": "the leaving gas", "is": "a molecule of HBr", "lengths_Å": {"Br160–H159": 1.42}, "stiff_vibrations_per_cm": [2637], "bonded_neighbours_Å": {"H159": "Br160 1.42", "Br160": "H159 1.42"}, "loewdin_charges_e": {"H159": 0.22, "Br160": -0.14, "mean of all atoms": 0.04}, "homo_lumo_gap_eV": {"r²SCAN+rVV10": 6.8, "HSE06-D3(BJ)": 7.32}}]}, "structures": {"about": "Positions in Å of the reacting groups and the atoms that hold them, with the vacuum along +z. The slab is periodic in its plane, so two bonded atoms may be printed a cell apart. The minima and saddles are r²SCAN+rVV10's.", "the path's start": "Ge11 8.77 7.95 15.26; Ge12 11.28 7.99 15.33; Sn15 8.73 12.00 15.56; Ge16 11.39 12.00 15.40; Ge23 8.11 5.95 14.05; Ge27 8.08 9.96 14.06; Ge31 8.09 14.06 14.08; H159 8.11 12.01 17.16; Br160 7.93 7.98 17.45", "the saddle": "Ge11 8.82 8.04 14.92; Ge12 11.30 8.01 15.29; Sn15 8.57 12.02 16.04; Ge16 11.28 12.02 15.46; Ge23 8.09 5.92 14.01; Ge27 8.07 10.19 14.10; Ge31 8.12 13.92 14.16; H159 6.45 8.60 17.08; Br160 7.60 7.95 17.61", "the path's end": "Ge11 8.80 8.04 14.92; Ge12 11.29 8.02 15.29; Sn15 8.57 12.02 16.04; Ge16 11.28 12.02 15.46; Ge23 8.08 5.92 14.01; Ge27 8.07 10.20 14.10; Ge31 8.12 13.92 14.16; H159 6.20 8.13 16.91; Br160 7.47 7.93 17.54"}, "notes_on_the_results": {"doubts": ["At the saddle none of the step's own bonds is clearly forming or breaking: each is either well beyond a bond's length or little changed by the unstable mode, in which H159 moves most. So it's either a very loose saddle or that of another motion on the way, such as a group's turning. Values that rest on it are this path's, and a better path may lie lower."]}, "run_times": ["relaxations with the learned potential PET-MAD and D3(BJ) (160 atoms): 47 s on 8 vCPUs (Intel Xeon).", "search for the step's paths with the learned potential PET-MAD and D3(BJ) (160 atoms): 768 s on 16 vCPUs (AMD EPYC).", "r²SCAN+rVV10 relaxation in our DFT code, with the learned potential PET-MAD choosing the steps, 7 runs (158 to 160 atoms): 190 to 1,274 s each on 16 vCPUs (AMD EPYC, Intel Xeon).", "r²SCAN+rVV10 single point in our DFT code, with a search for lower electronic states, 9 runs (158 to 160 atoms): 284 to 1,177 s each on 16 vCPUs (AMD EPYC, Intel Xeon, Intel Xeon 6975P-C).", "r²SCAN+rVV10 search for saddles and their ends in our DFT code, with the learned potential PET-MAD choosing the steps (160 atoms): 5,741 s on 16 vCPUs (Intel Xeon).", "r²SCAN+rVV10 relaxation of a molecule in our DFT code, with the learned potential PET-MAD choosing the steps (2 atoms): 17 s on 8 vCPUs (AMD EPYC).", "r²SCAN+rVV10 single point of a molecule in our DFT code, with a search for lower electronic states (2 atoms): 24 s on 8 vCPUs (AMD EPYC 9755).", "rev-vdW-DF2 single point of a molecule in our DFT code, with a search for lower electronic states (2 atoms): 22 s on 8 vCPUs (Intel Xeon).", "RPBE single point of a molecule in our DFT code, with a search for lower electronic states (2 atoms): 9 s on 8 vCPUs (AMD EPYC 9755).", "HSE06-D3(BJ) single point of a molecule in our DFT code, with a search for lower electronic states (2 atoms): 14 s on 8 vCPUs (AMD EPYC 9755).", "rev-vdW-DF2 single point in our DFT code, with a search for lower electronic states (160 atoms): 372 s on 16 vCPUs (Intel Xeon).", "RPBE single point in our DFT code, with a search for lower electronic states (160 atoms): 203 s on 16 vCPUs (AMD EPYC).", "HSE06-D3(BJ) single point in our DFT code, with a search for lower electronic states (160 atoms): 40 s on one H100.", "rev-vdW-DF2 single points on 3 structures in our DFT code, with a search for lower electronic states (160 atoms): 1,647 s on 16 vCPUs (Intel Xeon).", "RPBE single points on 3 structures in our DFT code, with a search for lower electronic states (160 atoms): 868 s on 16 vCPUs (AMD EPYC 9755).", "HSE06-D3(BJ) single points on 3 structures in our DFT code, with a search for lower electronic states (160 atoms): 112 s on one H100.", "r²SCAN+rVV10 force constants by finite differences in our DFT code, 4 runs (158 to 160 atoms): 2,862 to 3,868 s each on 16 vCPUs (AMD EPYC 9755, Intel Xeon).", "r²SCAN+rVV10 force constants by finite differences in our DFT code (2 atoms): 62 s on 8 vCPUs (Intel Xeon).", "single points of a molecule or a capped cluster in HSE06-D3(BJ), ωB97M-V, r²SCAN+rVV10, in a triple-zeta basis, in our DFT code, 3 runs (25 atoms): 39 to 76 s each on 16 vCPUs (Intel Xeon).", "single points of a molecule or a capped cluster in HSE06-D3(BJ), ωB97M-V, r²SCAN+rVV10, in a triple-zeta basis, in our DFT code, 2 runs (2 to 23 atoms): 6 to 62 s each on 8 vCPUs (AMD EPYC 9755, Intel Xeon)."]}